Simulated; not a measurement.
{"formula": "HfFeB4", "space_group": "Cmmm", "property": "magnetic moments under pressure", "method": {"name": "r²SCAN, from cells of slightly less and more volume with the shape and atoms relaxed, at 0 K", "program": "dft", "known_error": "In our tests of r²SCAN on three strongly magnetic metals, the net moment's fall with pressure was within 12% of the measured one in two of them, but three times too small in YFe₂, and in 29 crystals whose d ln m/d ln V was 1 or more, another meta-GGA found no magnetic order in half, and typically differed by a factor of two in the rest."}, "notes": ["The values leave out spin–orbit coupling.", "The remaining notes are on the crystal's structure and ground state.", "r²SCAN puts the magnetic metals Cr, Fe and Co too low in energy beside many of their compounds, so one that has been made can seem unstable, most of all where that element is among its competing phases.", "r²SCAN can give a metal moments that are too large, or that the real one lacks, and can choose the wrong order."], "structure": {"cell": {"a": 7.072, "b": 9.02, "c": 3.241}, "sites": [["Hf", "4i", 0, 0.1984, 0], ["Fe", "4g", 0.3203, 0, 0], ["B", "4h", 0.1217, 0, 0.5], ["B", "4j", 0, 0.4068, 0.5], ["B", "8q", 0.2239, 0.3419, 0.5]], "relaxed_in": "r²SCAN", "starting_structure": "a calculated one, made by putting other elements into a structure from the Materials Project or the Crystallography Open Database and relaxing it with the learned potential PET-OMat"}, "values": {"log_moment_slope_with_log_volume": 10.9, "hydrostatic_bulk_modulus_GPa": 226}, "ground_state": {"method": "r²SCAN", "program": "dft", "energy_above_hull_meV_per_atom": 15, "magnetic_order": "antiferromagnetic"}, "notes_on_the_results": {"notes": ["With 2% less and more volume (steps of 0.02 in ln V), and the shape and atoms relaxed, in the same magnetic order, the pressure changes by +4.70 and −4.35 GPa, which is a bulk modulus of 226 GPa. Each 1% of volume changes a by 0.26%, b by 0.26% and c by 0.48%.", "The integral of the spin density's size, which is 0.23 μB per atom, changes by −24.33% when squeezed and by +19.29% when stretched, so d ln m/d ln V is 10.91."]}, "run_times": {"this_property": ["r²SCAN relaxation in a fixed cell, 11 runs (24 atoms, 480 k-points, spin-polarised): from 51 s (2 steps) to 3.7 min (4 steps) on 16 vCPUs (Intel Xeon), summing to 22 min."]}}